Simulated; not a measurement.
{"formula": "CaZrAs", "space_group": "I4/mmm", "property": "optical response and colour of a metal", "method": {"name": "r²SCAN", "program": "dft", "known_error": "In our tests on 21 metals, its reflectance near 633 nm missed the measured one by 4 percentage points in the median, but by 19 to 28 in copper, TiN and AuAl₂, and in an earlier test by 38 in VN."}, "notes": ["The spectrum is that of independent particles, without local fields or spin–orbit coupling. The free electrons' damping isn't calculated, but taken as 0.1 eV. The transitions between bands are smeared by 0.1 eV, and their lifetimes, which would smooth peaks and dips, are left out.", "A reflectance is a flat surface's at normal incidence, and the colour is that of its mirror reflection in daylight. They and ε are means over polarisations. The film is free-standing and has that mean ε, and the sunlight is AM1.5G. The sphere is far smaller than the wavelength, and a value for a range is a mean over photon energy. The dip is the lowest clear local minimum from 390 to 750 nm, and its place is only rough.", "The lowest plasmon is taken as the first energy at which ε₁ rises through zero with an ε₂ under 2, or under 5 if that zero is sharp. The strongest peak of energy loss can lie far higher. Over 8 eV ε₁ often grazes zero, so the plasmon can be many eV wide, and another zero could have counted. Its energy hasn't been tested against measurement."], "values": {"unscreened_plasma_energy_of_free_electrons_eV": 3.44, "least_unscreened_plasma_energy_over_polarisations_eV": 1.65, "polarisation_of_plasmon_and_onset": "across c", "lowest_plasmon_eV": 15.31, "interband_onset_eV": null, "reflectance_percent": {"450 nm": 31, "550 nm": 38, "633 nm": 37, "650 nm": 39}, "permittivity_at_633_nm": {"ε1": 2.0, "ε2": 7.1}, "dip_in_reflectance": {"wavelength_nm": 470, "reflectance_percent": 28}, "interband_ε2": {"0.5 eV": 28, "0.75 eV": 23, "1 eV": 17, "1.25 eV": 8.6, "1.5 eV": 7.9, "2 eV": 6.7, "3 eV": 8.5, "5 eV": 8.1}, "colour_CIELAB": {"L*": 66, "a*": -2, "b*": 6, "C*": 7}, "sunlight_absorbed_by_an_opaque_piece_percent": 53, "daylight_through_a_10_nm_film_percent": 49, "width_of_hyperbolic_range_eV": 0.42, "absorption_of_a_small_sphere_in_water_um2_per_um3": {"400 to 700 nm": 18, "700 to 1350 nm": 9.1}, "mean_interband_ε2_from_800_to_2500_nm": 16}, "structure": {"cell": {"a": 4.168, "c": 16.059}, "sites": [["Ca", "4e", 0, 0, 0.1758], ["Zr", "4c", 0, 0.5, 0], ["As", "4e", 0, 0, 0.3717]], "relaxed_in": "r²SCAN", "starting_structure": "a calculated one from the Alexandria database"}, "ground_state": {"method": "r²SCAN", "program": "dft", "energy_above_hull_meV_per_atom": 113, "magnetic_order": "none"}, "notes_on_the_results": {"notes": ["The free electrons' plasma energy is 3.44 eV (4.0 across c and 1.7 along c). The plasmon is given for light polarised across c, where the crystal conducts best. That polarisation's ε₁ first rises through zero at 2.00 eV, but with an ε₂ of 6.9 that is too damped to count as a plasmon. The lowest zero that is sharp, or has little loss, is the plasmon at 15.31 eV.", "Up to 8 eV, the mean ε₂ of the transitions between bands has a local peak of 13 at 3.9 eV. For light polarised across c, the ε₂ of the transitions between bands is already over 1 at 0.3 eV, the lowest energy that is looked at, so no onset is given. A clear window, in which it stays under 1 just above the plasmon, is looked for only where the plasmon lies under 5 eV.", "At 633 nm, by axis, ε is −0.84 + 7.1i across c and 7.8 + 6.9i along c. Depending on the polarisation, it reflects 39% across c and 31% along c, a contrast of 8 points.", "Between 0.5 and 5 eV, a small sphere of it in water absorbs with its most prominent peak at 2.44 eV, where its cross-section for each volume is 22 μm² per μm³ and ε is 0.41 + 6.4i for the polarisation that absorbs most. By 5 eV that cross-section has risen further, to 44. The sphere's plasmon needs ε₁ near −3.5 and a small ε₂.", "From 1.01 eV to 1.43 eV the crystal is hyperbolic: ε₁ is negative for one polarisation and positive for another, and in both larger in size than ε₂. The loss matters least at 1.28 eV, where ε is −15 + 9.4i across c and 10 + 6.2i along c. Its lower end is set by the negative ε₁, and just beyond it ε is −23 + 24i across c. Its upper end is set by the negative ε₁, and just beyond it ε is −7.0 + 7.2i across c."]}, "run_times": {"this_property": ["r²SCAN single point with independent-particle optics (6 atoms, 512 k-points, 98 bands, k·p interpolation between the k-points): 94 s on 4 vCPUs (Intel Xeon)."]}}